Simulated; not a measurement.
{"formula": "Ge", "space_group": "Fd-3m", "property": "point defect", "of": {"defect": "interstitial Mo"}, "method": {"name": "DD-RSH-CAM supercell at one k-point, with the atoms relaxed from where r²SCAN left them after a search in PBEsol, and corrected for its size, with r²SCAN's changes of energy in a larger supercell of 128 atoms", "program": "VASP 6.6.1, with our DFT code for the band gap and the permittivities, and pydefect 0.10.1 for the correction", "known_error": "Only four levels of V to Ni in semiconductors were checked, which were 0.5 eV from measured ones on average and up to 1.2; those tests had no larger supercell, no relaxation in the hybrid and no 4d or 5d guest. This method failed a later check on impurities in Ge, which was that check's only host with a gap under 1 eV. It missed 3 of 7 measured levels, and we allowed at most a fifth. With each missed one put at a band edge, it was off by 30% of the gap on average, and a guess of mid-gap by 38%. That leaves out 23 more, which it hadn't settled or hadn't been run for."}, "notes": ["Each charge's spin was chosen at a k-point that splits degenerate levels, and in PBEsol unless another came close there, so a higher one may be the true one. Only its likeliest places were calculated, so a lower one may have been missed. Only the nearest neighbours are listed, so longer bonds may be left out."], "caution": "Some of these results are doubtful; see the notes after them.", "values": {"host_band_gap_eV": 0.69}, "structure": {"origin_choice": 2, "cell": {"a": 5.673}, "sites": [["Ge", "8a", 0.125, 0.125, 0.125]], "relaxed_in": "r²SCAN", "starting_structure": "a measured one from the Crystallography Open Database"}, "ground_state": {"method": "r²SCAN", "program": "our DFT code", "energy_above_hull_meV_per_atom": 0, "magnetic_order": "none"}, "notes_on_the_results": {"notes": ["Charges from +4 to −2 were calculated, in a supercell of 54 atoms whose images lie 12.0 Å apart. There, at one mean-value k-point, away from Γ, VASP relaxed 19 defect structures with PBEsol, and then, with r²SCAN, the best at each charge that the defect held. A relaxation stops, often at its first step in the second functional, once it is predicted to gain under 4 meV more in the first or 8 meV in the second, and that gain is counted. One that runs out of steps may have up to 50 meV left. The size correction (after Kumagai and Oba) uses a static permittivity of 17.5. Across a direct gap of only 0.37 eV that permittivity may be too large, and so the correction too small.", "VASP then relaxed the perfect cell and six of the defect's structures in DD-RSH-CAM, on the same lattice. The perfect cell's atoms hardly moved. The valence-band top is the perfect cell's highest level, moved by r²SCAN's step from its k-point to the true top, and the gap of 0.7 eV is DD-RSH-CAM's by our DFT code. DD-RSH-CAM's share of exact exchange falls from 100% at short range to 6% at long range, which is the inverse of the crystal's electronic permittivity, and is half way between at 0.4 Å.", "With r²SCAN, VASP also relaxed the states that are stable or nearly so in a larger supercell, of 128 atoms whose images lie 16.0 Å apart, and corrected them likewise. That changed their energies by +0.02 eV at +2, +0.06 eV at +1, +0.01 eV at 0 and −0.01 eV at −1. DD-RSH-CAM wasn't run in that cell, and its energies at those charges are given the same changes.", "As the Fermi level rises through the gap, the defect's charge goes from +2 to +1, then 0. (+2/+1) lies 0.05 eV above the valence-band top and 0.63 eV below the conduction-band bottom. (+1/0) lies 0.40 eV above the valence-band top and 0.28 eV below the conduction-band bottom. No negative state was found to be stable in the gap (though the crossing (0/−1) lies only 0.36 eV inside the conduction band).", "Counting from the valence-band top, the study from r²SCAN's energies, in HSE06's gap of 0.8 eV, has (+1/0) at 0.35 eV. That puts (+1/0) 0.42 eV below HSE06's conduction-band bottom.", "At a charge of +2, with two unpaired electrons and 74% of the atoms' spin on one Mo, it has 10 Ge at 2.50 to 2.93 Å. At a charge of +1, with one unpaired electron and 71% of the atoms' spin on one Mo, it has 10 Ge at 2.46 to 2.90 Å. At a charge of 0, it has 10 Ge at 2.46 to 2.95 Å.", "The defect's own relaxation in DD-RSH-CAM gained 0.00 eV at +3, 0.00 eV at +2, 0.00 eV at +1, 0.01 eV at 0, 0.01 eV at −1 and 0.01 eV at −2.", "At a charge of 0 the defect can capture a hole from the valence-band top, which frees 0.40 eV. The atoms then move, by 1.7 amu^½ Å in mass-weighted distance, and give 0.10 eV to phonons, so the emission peaks at 0.31 eV. They relax too little within the cell for the phonons' energy to be told from noise, but by a classical estimate the band is 0.17 eV wide at half its height at 300 K. As it came, that energy is 22 meV, for a Huang–Rhys factor of 4.4, which is only for information. The two states' parabolas cross 0.25 eV up, which is the classical barrier to capture without light. Any error in DD-RSH-CAM's gap passes into these energies. This isn't the light of a transition within Mo's own d or f shells, which wasn't calculated. With so little relaxation the barrier can't be told from noise either. This hybrid's light wasn't checked against measurement.", "Where Mo has a partly filled d or f shell, its levels are less sure, since its starting structures and spins come from semilocal functionals, and a hybrid too can misplace such a shell. That near the valence-band top, and at so high a charge, (+2/+1) may not lie in the gap at all, given the error of the correction for the cell's size.", "In r²SCAN another spin lay about as low at a charge of 0. The hybrid may not have been run with that spin, so such a charge may be more stable than it seems here.", "The functionals r²SCAN, HSE06 and DD-RSH-CAM agree that this defect can turn positive (a donor level), but not on its charges: in r²SCAN it is stable at a charge of +1 and 0; in HSE06 and DD-RSH-CAM at +2, +1 and 0. A level counts here however deep it is, and needn't dope the crystal. Of the levels that can be compared, (+1/0) differs most: r²SCAN, HSE06 and DD-RSH-CAM put it 45%, 62% and 58% of the way up their gaps, and differ by 17% of the gap. These results aren't independent: each hybrid starts from r²SCAN's structures and spins and tries no other charge, and r²SCAN takes HSE06's band edges.", "Across a series of dopants between the atoms in this crystal, r²SCAN, HSE06 and DD-RSH-CAM mostly agree on the trend of the levels that all three give as values. Among 8 dopants, 22 pairs of those levels have the same charges and lie at least 5% of the gap apart in some functional, and all three put 20 of these pairs in the same order. That leaves out any level that one of them doesn't settle, on which they may agree less. On whether a dopant can turn positive, negative, both or neither anywhere in the gap, they agree for 12 of the 14 whose stable charges all three give.", "The remaining notes are on the crystal's structure and ground state.", "In r²SCAN, a gap as narrow as this crystal's is often half the real one, or less."]}, "run_times": {"this_property": ["Our DFT code, r²SCAN DFPT permittivity and Born charges with their ground state (2 atoms, 9×9×9 k-mesh, further k-points of its own for the field's response): 17 s on 4 vCPUs (Intel Xeon).", "Our DFT code, RPA@r²SCAN dielectric matrix at one q-point with its ground state (2 atoms, 2×2×2 k-mesh, 410 empty bands, 150 eV screening cutoff): 4 s on 4 vCPUs (Intel Xeon).", "Our DFT code, DD-RSH-CAM single point (2 atoms, 7×7×7 k-mesh): 5 s on 16 vCPUs (AMD EPYC).", "Our DFT code, DD-RSH-CAM's screened stand-in single point with band energies (2 atoms, 7×7×7 k-mesh, bands at 3 k-points): 13 s on 16 vCPUs (AMD EPYC).", "Our DFT code, r²SCAN single point (2 atoms, 6×6×6 k-mesh): 4 s on 4 vCPUs (Intel Xeon).", "Our DFT code, HSE06 single point with band energies (2 atoms, 7×7×7 k-mesh, bands at 3 k-points): 10 s on 16 vCPUs (AMD EPYC).", "Our DFT code, r²SCAN single point with band energies (2 atoms, 7×7×7 k-mesh, bands at 4 k-points): 5 s on 4 vCPUs (Intel Xeon).", "Our DFT code, r²SCAN DFPT Γ-point phonons, permittivity and Born charges with their ground state (2 atoms, 9×9×9 k-mesh, further k-points of its own for the field's response): 20 s on 4 vCPUs (Intel Xeon).", "pydefect, finite-size charge corrections, 35 runs: 2 to 3 s each on 4 vCPUs, summing to 85 s.", "Its runs, timed or not, include those on the perfect crystal, and the semilocal search for the defect's structures."]}}